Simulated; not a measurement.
{"material": "amorphous SiO₂/largely crystalline HfO₂ with an oxide layer of 75% B and 25% Nb", "family": "dipole layers between amorphous silica and largely crystalline hafnia", "design": {"dopant": "Nb", "codopant": "B", "share": 75}, "added_cations_1e14_per_cm2": {"B": 5.44, "Nb": 1.81}, "method": "Learned potentials made this structure. NEP89 quenched the two films, and PET-MAD relaxed them, and then, with every mass set to 25 u, melted the middle of the stack at 5000 K, held it at 3200 K for 4.5 ps, cooled it to 1400 K in 9 ps and then to 100 K, and relaxed it. r²SCAN at 500 eV (PAW, Γ point, dipole correction) then relaxed it for up to 12 steps, towards 0.12 eV/Å. Atoms tagged 0 stayed where the potentials put them, and those tagged 2 moved as one body. The undoped stacks' and crystalline oxides' values were calculated beforehand in the DFT code, with the same PAW files. A threshold shift is the vacuum step of a blank, which is the same stack with a layer of HfO₂, less this stack's.", "check_against_measurements": "This method missed its check: for six elements, differences between mean shifts were 0.32 V off, where 0.25 was allowed and predicting no change gives 0.44. That supports a large change's direction, and not its size. The other quantities are unchecked. No measured shift was compared for B. No measured shift was compared for Nb.", "limits": "There is no silicon channel, gate metal or fixed charge, and the layer was put at the interface by hand. The potentials have no explicit long-range electrostatics. PET-MAD's energies favour large dipoles more than r²SCAN's do, so it probably exaggerates differences between layers. The slab's free faces can set its gap. The melt's height is fixed by an assumed volume for each oxide, which the added thickness mostly repeats.", "note": "This is one small glass. Its step scatters from glass to glass by 0.6 to 1.2 V, depending on the layer, so only the mean of many is a prediction. A state's shares are as the DFT code divides it among the atoms, and another division would give other shares.", "zero_of_the_shifts": "The blank only adds HfO₂ to HfO₂, which should shift nothing, yet its vacuum step lies 0.26 ± 0.05 V from that of the stack with no layer, for an unknown cause. So the zero of these shifts is unsure by about that much, and those from the blank were mostly more negative than the measured ones. This layer's mean shift is negative from the blank and positive from the stack with no layer, so the calculation doesn't show which way it moves a threshold.", "threshold_shift_of_all_cells_V": {"mean": -0.099, "standard_error": 0.079, "cells": 126, "mean_from_the_stack_with_no_layer": 0.168}, "r2SCAN": {"vacuum_step_hafnia_less_silica_eV": -1.31, "slab_gap_eV": 3.508, "highest_filled_state_shares": {"O": 0.95, "Si": 0.0, "Hf": 0.02, "Nb": 0.01, "B": 0.01}, "lowest_empty_state_shares": {"O": 0.36, "Si": 0.0, "Hf": 0.09, "Nb": 0.53, "B": 0.01}, "threshold_shift_V": -0.234, "largest_force_left_eV_per_angstrom": 0.067, "dopants": {"B": {"effective_coordination_number": 2.94, "oxygen_bond_angstrom": 1.369, "share_of_its_oxygens_on_Si": 0.2, "share_of_its_oxygens_on_Hf": 0.6}, "Nb": {"effective_coordination_number": 4.47, "oxygen_bond_angstrom": 1.898, "share_of_its_oxygens_on_Si": 0.22, "share_of_its_oxygens_on_Hf": 0.67}}, "Si_O_Si_bridges": 44, "oxygens_on_one_Si": 8, "O_O_bonds": 0}, "structure_from_the_learned_potentials": {"cell_angstrom": [10.5, 10.5, 29.0], "elements": "O Si Si Si O O O Si O O O O O O O Si O O Si Si O O Si O O Si O O Si O Si O Si O Si O O O Si O O O O O Si Si O O O Si O O O O Si O O Si O O O O O Si O Si O Si Si Si O O O O O Hf O Hf O O Hf Hf Hf Hf Hf O O O Hf O O O O Hf O Hf O O O O O O O O O O O O O Hf O Hf Hf O Hf Hf O O O O Hf Hf O O O Hf O O Hf O Hf Hf Hf O O O Hf O O O O Hf O O O Nb O O O O O Nb B O O O O B B O B O O O B B", "tags": "1110101001101010110001001000111010000111111011110110101010000101001110101111211111112121212222212212122212221221222111112111222111222211221221211111111111111111111111", "positions_angstrom": [[10.482, 9.595, 12.019], [6.634, 9.962, 10.328], [1.178, 9.763, 10.906], [6.634, 8.382, 7.494], [5.572, 1.804, 12.927], [3.826, 2.789, 8.809], [8.025, 9.944, 11.2], [9.465, 2.589, 8.262], [0.504, 2.255, 7.798], [4.287, 10.016, 13.471], [0.867, 8.464, 10.024], [0.215, 10.23, 7.756], [5.358, 9.406, 11.127], [9.564, 5.928, 6.075], [6.331, 1.071, 10.299], [0.152, 10.073, 6.12], [10.424, 5.276, 13.667], [7.688, 2.834, 11.783], [8.408, 1.641, 5.826], [4.251, 2.934, 7.27], [5.741, 6.997, 7.496], [3.956, 5.887, 14.986], [5.97, 5.375, 7.417], [7.142, 5.053, 6.354], [6.381, 6.634, 11.147], [5.689, 0.572, 6.088], [8.088, 7.968, 6.951], [10.138, 7.206, 8.385], [9.21, 2.696, 11.287], [2.067, 4.619, 12.822], [4.838, 6.268, 11.515], [8.391, 1.663, 7.46], [4.913, 4.096, 9.602], [6.766, 9.087, 8.937], [2.854, 0.858, 6.133], [1.548, 0.157, 5.461], [4.211, 0.313, 5.418], [1.137, 0.622, 9.976], [10.38, 7.189, 10.02], [8.055, 5.346, 12.793], [4.21, 5.456, 10.224], [8.54, 0.337, 13.727], [10.212, 3.903, 11.496], [4.683, 4.481, 6.97], [9.152, 10.478, 12.239], [4.066, 9.198, 12.085], [3.967, 7.55, 12.027], [9.144, 2.294, 9.758], [3.076, 2.492, 6.208], [8.89, 4.832, 14.122], [0.737, 6.118, 10.961], [6.43, 4.784, 8.853], [8.927, 7.112, 10.8], [9.149, 4.119, 7.866], [7.808, 6.711, 11.919], [2.651, 0.53, 7.743], [2.674, 9.736, 11.476], [9.586, 7.378, 6.852], [9.504, 0.503, 5.427], [8.792, 3.213, 5.427], [6.974, 1.133, 5.237], [5.312, 3.342, 10.93], [6.045, 9.573, 6.582], [6.245, 2.184, 11.489], [5.433, 1.809, 7.124], [8.686, 4.574, 6.372], [9.844, 1.426, 11.991], [9.119, 1.595, 14.648], [0.646, 5.028, 12.173], [1.196, 0.878, 8.377], [8.275, 2.487, 20.031], [10.424, 8.464, 5.955], [9.217, 10.266, 18.525], [4.085, 6.49, 17.296], [1.774, 2.491, 20.056], [2.207, 4.473, 14.82], [10.217, 1.284, 21.948], [3.272, 3.76, 19.648], [4.971, 8.147, 19.921], [1.465, 7.699, 20.134], [5.11, 1.429, 17.85], [8.568, 1.777, 18.213], [10.269, 8.814, 19.6], [6.788, 8.896, 19.457], [6.717, 5.063, 23.336], [2.023, 5.161, 18.928], [4.969, 9.015, 23.701], [6.71, 2.712, 17.933], [4.969, 7.647, 22.231], [2.196, 8.293, 17.884], [3.213, 3.813, 21.751], [6.717, 6.531, 21.942], [10.221, 3.812, 21.754], [10.217, 5.062, 23.339], [3.215, 1.284, 21.945], [8.472, 9.465, 16.566], [4.964, 3.766, 23.701], [1.47, 9.012, 23.702], [8.534, 1.086, 16.129], [10.216, 6.532, 21.946], [4.995, 2.626, 20.09], [1.469, 3.765, 23.713], [1.466, 0.954, 23.763], [8.467, 0.958, 23.762], [4.97, 1.014, 15.906], [8.464, 6.21, 23.76], [6.724, 3.81, 21.753], [4.968, 0.956, 23.755], [8.538, 5.643, 15.453], [4.968, 2.397, 22.23], [6.725, 9.06, 21.748], [1.868, 1.244, 18.396], [1.466, 7.646, 22.228], [1.466, 6.208, 23.76], [8.468, 7.649, 22.228], [1.725, 9.101, 15.877], [6.646, 0.115, 18.438], [2.084, 0.311, 16.652], [10.245, 8.819, 16.285], [10.11, 6.946, 18.284], [10.217, 10.309, 23.334], [3.083, 9.008, 19.641], [1.315, 10.218, 19.603], [7.311, 8.714, 15.196], [3.219, 6.532, 21.946], [6.72, 10.312, 23.332], [10.219, 9.061, 21.747], [3.809, 0.166, 18.839], [8.219, 5.954, 17.44], [7.793, 5.406, 19.284], [1.466, 2.399, 22.237], [8.469, 2.401, 22.235], [3.216, 10.308, 23.332], [8.472, 3.766, 23.712], [8.478, 8.119, 20.196], [0.855, 3.732, 16.145], [3.216, 5.061, 23.337], [6.721, 1.283, 21.943], [0.108, 2.12, 17.762], [4.969, 6.209, 23.763], [8.471, 9.015, 23.704], [6.718, 3.866, 19.67], [3.216, 9.06, 21.746], [4.946, 4.987, 18.942], [3.397, 2.609, 17.95], [4.224, 1.403, 14.205], [3.68, 3.174, 14.857], [3.496, 8.139, 15.614], [1.628, 6.187, 16.128], [7.726, 7.885, 13.052], [9.236, 3.887, 17.432], [1.418, 6.552, 17.92], [6.984, 7.868, 14.209], [5.9, 7.019, 14.382], [1.324, 9.926, 14.167], [2.38, 1.439, 13.631], [0.23, 1.52, 14.595], [1.291, 0.775, 14.121], [5.134, 5.689, 17.759], [6.278, 5.617, 17.071], [4.982, 6.088, 14.042], [8.746, 3.172, 14.339], [7.584, 8.01, 17.78], [4.912, 5.375, 12.893], [10.446, 3.348, 17.057], [3.858, 6.928, 15.988]]}, "structure_after_r2SCAN": {"cell_angstrom": [10.5, 10.5, 29.0], "elements": "O Si Si Si O O O Si O O O O O O O Si O O Si Si O O Si O O Si O O Si O Si O Si O Si O O O Si O O O O O Si Si O O O Si O O O O Si O O Si O O O O O Si O Si O Si Si Si O O O O O Hf O Hf O O Hf Hf Hf Hf Hf O O O Hf O O O O Hf O Hf O O O O O O O O O O O O O Hf O Hf Hf O Hf Hf O O O O Hf Hf O O O Hf O O Hf O Hf Hf Hf O O O Hf O O O O Hf O O O Nb O O O O O Nb B O O O O B B O B O O O B B", "tags": "1110101001101010110001001000111010000111111011110110101010000101001110101111211111112121212222212212122212221221222111112111222111222211221221211111111111111111111111", "positions_angstrom": [[10.62, 9.468, 11.944], [6.732, 9.908, 10.335], [1.326, 9.661, 10.844], [6.634, 8.382, 7.494], [5.707, 1.644, 12.864], [3.826, 2.789, 8.809], [8.161, 9.847, 11.12], [9.465, 2.589, 8.262], [0.504, 2.255, 7.798], [4.395, 9.85, 13.488], [1.052, 8.344, 9.972], [0.215, 10.23, 7.756], [5.51, 9.332, 11.188], [9.564, 5.928, 6.075], [6.441, 1.007, 10.269], [0.152, 10.073, 6.12], [10.633, 5.148, 13.566], [7.81, 2.734, 11.808], [8.408, 1.641, 5.826], [4.251, 2.934, 7.27], [5.741, 6.997, 7.496], [4.216, 5.681, 14.966], [5.97, 5.375, 7.417], [7.142, 5.053, 6.354], [6.521, 6.531, 11.121], [5.689, 0.572, 6.088], [8.088, 7.968, 6.951], [10.138, 7.206, 8.385], [9.322, 2.598, 11.275], [2.275, 4.475, 12.69], [4.978, 6.171, 11.503], [8.391, 1.663, 7.46], [4.963, 4.044, 9.6], [6.766, 9.087, 8.937], [2.854, 0.858, 6.133], [1.548, 0.157, 5.461], [4.211, 0.313, 5.418], [1.221, 0.545, 9.96], [10.511, 7.105, 9.983], [8.237, 5.221, 12.728], [4.267, 5.386, 10.246], [8.687, 0.207, 13.638], [10.376, 3.768, 11.438], [4.683, 4.481, 6.97], [9.294, 10.358, 12.154], [4.187, 9.085, 12.077], [4.107, 7.442, 12.033], [9.157, 2.247, 9.744], [3.076, 2.492, 6.208], [9.108, 4.684, 14.022], [0.876, 5.987, 10.862], [6.43, 4.784, 8.853], [9.078, 7.017, 10.783], [9.149, 4.119, 7.866], [7.959, 6.594, 11.88], [2.651, 0.53, 7.743], [2.828, 9.638, 11.403], [9.586, 7.378, 6.852], [9.504, 0.503, 5.427], [8.792, 3.213, 5.427], [6.974, 1.133, 5.237], [5.446, 3.27, 10.886], [6.045, 9.573, 6.582], [6.369, 2.11, 11.458], [5.433, 1.809, 7.124], [8.686, 4.574, 6.372], [9.979, 1.307, 11.906], [9.319, 1.438, 14.55], [0.84, 4.892, 12.074], [1.196, 0.878, 8.377], [8.635, 2.224, 19.901], [10.424, 8.464, 5.955], [9.643, 10.033, 18.371], [4.357, 6.307, 17.27], [2.129, 2.204, 19.928], [2.478, 4.294, 14.69], [10.596, 0.984, 21.792], [3.608, 3.479, 19.5], [5.342, 7.855, 19.779], [1.84, 7.372, 19.975], [5.475, 1.168, 17.774], [8.953, 1.546, 18.088], [10.658, 8.562, 19.435], [7.153, 8.619, 19.335], [7.096, 4.762, 23.18], [2.332, 4.835, 18.765], [5.347, 8.714, 23.545], [7.074, 2.462, 17.809], [5.347, 7.346, 22.074], [2.343, 8.095, 17.76], [3.591, 3.512, 21.594], [7.095, 6.23, 21.786], [10.599, 3.512, 21.598], [10.595, 4.761, 23.183], [3.593, 0.983, 21.789], [8.722, 9.262, 16.451], [5.343, 3.465, 23.545], [1.848, 8.711, 23.546], [8.795, 0.902, 16.035], [10.594, 6.231, 21.79], [5.354, 2.312, 19.921], [1.848, 3.464, 23.557], [1.845, 0.654, 23.607], [8.845, 0.658, 23.606], [5.247, 0.818, 15.839], [8.842, 5.909, 23.604], [7.102, 3.51, 21.597], [5.346, 0.656, 23.599], [8.782, 5.479, 15.36], [5.346, 2.096, 22.074], [7.103, 8.76, 21.591], [2.215, 0.951, 18.285], [1.845, 7.346, 22.072], [1.844, 5.908, 23.604], [8.846, 7.348, 22.072], [1.941, 8.849, 15.718], [7.048, -0.172, 18.281], [2.311, 0.046, 16.514], [10.449, 8.553, 16.08], [10.416, 6.665, 18.165], [10.596, 10.008, 23.178], [3.446, 8.698, 19.478], [1.726, 9.943, 19.55], [7.442, 8.641, 15.125], [3.597, 6.232, 21.79], [7.098, 10.011, 23.176], [10.598, 8.76, 21.59], [4.164, -0.157, 18.654], [8.536, 5.731, 17.346], [8.121, 5.145, 19.176], [1.845, 2.099, 22.081], [8.848, 2.1, 22.079], [3.595, 10.007, 23.176], [8.851, 3.466, 23.556], [8.863, 7.875, 20.044], [1.18, 3.512, 16.011], [3.594, 4.76, 23.181], [7.099, 0.982, 21.787], [0.487, 1.908, 17.653], [5.347, 5.908, 23.607], [8.849, 8.714, 23.548], [7.062, 3.59, 19.532], [3.595, 8.759, 21.589], [5.262, 4.735, 18.856], [3.73, 2.311, 17.833], [4.425, 1.223, 14.188], [3.958, 3.02, 14.793], [3.756, 7.93, 15.561], [1.883, 5.982, 16.008], [7.899, 7.77, 13.009], [9.578, 3.651, 17.302], [1.72, 6.276, 17.821], [7.155, 7.759, 14.161], [6.118, 6.858, 14.354], [1.542, 9.752, 14.044], [2.578, 1.323, 13.604], [0.418, 1.325, 14.488], [1.5, 0.603, 14.036], [5.428, 5.49, 17.703], [6.564, 5.454, 17.007], [5.215, 5.921, 14.01], [8.977, 3.027, 14.245], [7.934, 7.767, 17.654], [5.1, 5.242, 12.848], [10.793, 3.118, 16.937], [4.124, 6.73, 15.953]]}, "run_times": ["melt and quench of 2 cells with the learned potential PET-MAD, 64 runs (166 atoms): 2,622 to 7,358 s each on 4 vCPUs (AMD EPYC, Intel Xeon).", "r²SCAN relaxation, 128 runs (166 atoms): 108 to 1,376 s each on 16 vCPUs (AMD EPYC, Intel Xeon).", "HSE06 single point, 4 runs (166 atoms): 600 to 848 s each on 16 vCPUs (AMD EPYC, Intel Xeon)."]}